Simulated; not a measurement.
{"material": "amorphous SiO₂/largely crystalline HfO₂ with an oxide layer of 75% Zr and 25% Pm", "family": "dipole layers between amorphous silica and largely crystalline hafnia", "design": {"dopant": "Zr", "codopant": "Pm", "share": 25}, "added_cations_1e14_per_cm2": {"Pm": 1.81, "Zr": 5.44}, "method": "Learned potentials made this structure. NEP89 quenched the two films, and PET-MAD relaxed them, and then, with every mass set to 25 u, melted the middle of the stack at 5000 K, held it at 3200 K for 4.5 ps, cooled it to 1400 K in 9 ps and then to 100 K, and relaxed it. r²SCAN in our DFT code at 500 eV (PAW, Γ point, dipole correction) then relaxed it for up to 12 steps, towards 0.12 eV/Å. Atoms tagged 0 stayed where the potentials put them, and those tagged 2 moved as one body. The undoped stacks' and crystalline oxides' values were calculated beforehand in our DFT code, with the same PAW files. A threshold shift is the vacuum step of a blank, which is the same stack with a layer of HfO₂, less this stack's. The learned potential is poor for open 4f shells, so it melted La in place of Pm, and only the DFT relaxation tells the two apart. There Pm is trivalent, with its 4f electrons held in the core, so their levels are left out of the gap.", "check_against_measurements": "This method missed its check: for six elements, differences between mean shifts were 0.32 V off, where 0.25 was allowed and predicting no change gives 0.44. That supports a large change's direction, and not its size. The other quantities are unchecked. No measured shift was compared for Pm. No measured shift was compared for Zr.", "limits": "There is no silicon channel, gate metal or fixed charge, and the layer was put at the interface by hand. The potentials have no explicit long-range electrostatics. PET-MAD's energies favour large dipoles more than r²SCAN's do, so it probably exaggerates differences between layers. The slab's free faces can set its gap. The melt's height is fixed by an assumed volume for each oxide, which the added thickness mostly repeats.", "note": "This is one small glass. Its step scatters from glass to glass by 0.6 to 1.2 V, depending on the layer, so only the mean of many is a prediction. A state's shares are as our DFT code divides it among the atoms, and another division would give other shares.", "caution": "Some of these results are doubtful; see the notes after them.", "zero_of_the_shifts": "The blank only adds HfO₂ to HfO₂, which should shift nothing, yet its vacuum step lies 0.26 ± 0.05 V from that of the stack with no layer, for an unknown cause. So the zero of these shifts is unsure by about that much, and those from the blank were mostly more negative than the measured ones. This layer's mean shift is negative from the blank and positive from the stack with no layer, so the calculation doesn't show which way it moves a threshold.", "threshold_shift_of_all_cells_V": {"mean": -0.224, "standard_error": 0.069, "cells": 126, "mean_from_the_stack_with_no_layer": 0.037}, "r2SCAN": {"vacuum_step_hafnia_less_silica_eV": -2.493, "slab_gap_eV": 3.441, "highest_filled_state_shares": {"O": 0.95, "Si": 0.03, "Hf": 0.0, "Pm": 0.01, "Zr": 0.01}, "lowest_empty_state_shares": {"O": 0.4, "Si": 0.0, "Hf": 0.59, "Pm": 0.0, "Zr": 0.0}, "threshold_shift_V": 0.79, "largest_force_left_eV_per_angstrom": 0.087, "dopants": {"Pm": {"effective_coordination_number": 4.8, "oxygen_bond_angstrom": 2.345, "share_of_its_oxygens_on_Si": 0.6, "share_of_its_oxygens_on_Hf": 0.4}, "Zr": {"effective_coordination_number": 4.78, "oxygen_bond_angstrom": 2.049, "share_of_its_oxygens_on_Si": 0.41, "share_of_its_oxygens_on_Hf": 0.59}}, "Si_O_Si_bridges": 41, "oxygens_on_one_Si": 14, "O_O_bonds": 0}, "structure_from_the_learned_potentials": {"cell_angstrom": [10.5, 10.5, 29.0], "elements": "O O O O O Si Si Si Si O Si Si O O O O O O O O Si Si O O Si Si O O O O Si O O Si Si O O Si O O Si Si Si Si O Si O O O O O O Si Si O O O Si O O O O O Si O O O O O Si O O Hf O Hf Hf Hf Hf O O O O O O O O O O O Hf O O O O O O O O O O O O O O Hf Hf Hf O O O O O Hf Hf Hf O O O O O Hf Hf Hf Hf Hf Hf O Hf O Hf Hf O O O O O Hf Hf O O Hf O O O Pm Zr O Zr Pm Zr O O O O Zr O O Zr O O O O Zr O O O O", "tags": "01101001111001001110010101100011110000111111101110000111000000000011100122111121112121122122212112121221121221212121121212212222112211112122211211111111111111111111111", "positions_angstrom": [[1.5, 6.109, 8.504], [0.649, 3.936, 13.447], [0.896, 10.058, 11.121], [9.453, 1.032, 5.177], [1.119, 8.002, 12.556], [4.208, 8.184, 6.182], [9.647, 2.476, 5.972], [8.535, 7.87, 13.17], [0.174, 8.596, 11.394], [4.427, 10.312, 11.106], [8.146, 4.522, 9.382], [3.072, 6.487, 8.37], [7.533, 4.379, 7.873], [9.407, 6.494, 13.181], [8.498, 3.562, 5.558], [2.8, 2.696, 7.496], [1.902, 1.416, 9.616], [4.772, 5.368, 11.644], [4.151, 7.687, 12.314], [9.347, 2.106, 7.535], [7.524, 4.675, 6.287], [0.745, 2.35, 13.045], [7.769, 8.031, 7.615], [7.095, 5.391, 10.278], [6.704, 9.218, 7.645], [0.013, 6.615, 8.828], [6.918, 7.686, 12.905], [3.265, 4.152, 5.411], [8.193, 6.123, 5.902], [9.105, 8.671, 5.375], [6.198, 4.728, 11.463], [6.964, 4.811, 12.878], [9.628, 0.65, 9.596], [7.095, 2.164, 11.014], [9.963, 10.041, 5.688], [0.976, 9.902, 5.169], [5.645, 8.907, 6.46], [2.952, 1.328, 8.36], [6.674, 0.896, 10.14], [7.35, 1.652, 12.563], [5.37, 7.772, 13.42], [3.597, 6.41, 11.427], [0.523, 0.996, 10.39], [6.827, 1.652, 14.104], [9.547, 5.361, 9.258], [2.338, 2.895, 5.939], [10.216, 1.451, 13.967], [3.551, 6.807, 9.876], [5.228, 6.541, 14.518], [3.351, 7.867, 7.535], [0.69, 3.065, 5.807], [9.98, 10.101, 7.31], [4.397, 5.188, 6.05], [5.323, 0.023, 9.815], [5.898, 9.191, 9.061], [5.436, 5.697, 17.317], [5.934, 4.643, 5.847], [2.359, 10.478, 5.784], [3.961, 5.355, 7.618], [3.424, 9.337, 5.362], [2.252, 0.192, 7.416], [2.692, 1.472, 5.189], [4.458, 0.77, 8.624], [8.807, 7.499, 6.508], [10.143, 7.243, 7.372], [4.354, 6.725, 5.435], [0.07, 7.716, 10.02], [0.216, 2.131, 11.488], [8.225, 3.075, 10.192], [9.003, 0.622, 8.092], [7.481, 0.161, 7.662], [2.266, 5.745, 11.999], [3.936, 5.055, 23.403], [5.086, 3.304, 23.827], [5.855, 1.518, 19.03], [5.848, 5.225, 19.198], [1.771, 8.151, 16.366], [1.016, 3.35, 17.294], [10.336, 3.314, 23.831], [5.246, 1.505, 14.465], [6.627, 10.382, 20.188], [9.515, 3.152, 20.37], [2.644, 3.312, 23.778], [1.357, 6.91, 20.238], [5.406, 5.056, 22.013], [3.938, 0.013, 19.893], [0.276, 4.967, 18.673], [5.405, 8.557, 22.011], [10.332, 10.313, 23.826], [7.427, 8.582, 19.618], [7.89, 10.312, 23.777], [7.932, 8.561, 21.819], [5.407, 1.559, 22.008], [7.379, 3.027, 14.865], [2.641, 10.309, 23.774], [1.089, 10.393, 20.209], [4.722, 4.104, 15.325], [2.685, 1.564, 21.819], [2.571, 4.896, 17.565], [2.683, 8.563, 21.814], [5.261, 0.484, 17.265], [5.083, 10.308, 23.824], [5.08, 6.806, 23.826], [2.221, 8.684, 18.419], [3.778, 8.542, 19.699], [1.271, 10.314, 22.301], [9.632, 1.277, 19.747], [7.934, 5.06, 21.822], [10.332, 6.81, 23.827], [7.903, 5.105, 18.572], [7.889, 6.814, 23.777], [9.534, 0.571, 16.794], [6.524, 3.308, 22.302], [2.542, 1.455, 19.701], [1.274, 3.314, 22.303], [0.762, 1.807, 18.566], [6.643, 6.752, 20.248], [7.936, 1.563, 21.82], [9.249, 7.144, 19.65], [7.893, 3.311, 23.778], [2.274, 5.234, 19.583], [3.933, 8.557, 23.4], [9.184, 8.561, 23.405], [9.248, 5.016, 20.041], [6.52, 6.808, 22.302], [9.187, 5.06, 23.406], [2.639, 6.813, 23.77], [3.939, 1.558, 23.402], [7.742, 8.112, 17.633], [8.193, 2.12, 16.662], [6.522, 10.309, 22.301], [0.155, 8.563, 22.015], [1.914, 3.368, 20.236], [3.941, 2.328, 18.583], [3.731, 7.793, 16.421], [4.022, 6.236, 19.639], [9.187, 1.563, 23.406], [0.303, 8.509, 19.385], [0.157, 1.566, 22.015], [2.684, 5.058, 21.817], [1.269, 6.812, 22.298], [9.196, 9.748, 19.56], [8.757, 8.66, 14.576], [0.155, 5.062, 22.013], [5.874, 9.023, 16.364], [3.838, 5.76, 16.133], [5.029, 9.159, 14.153], [4.464, 2.23, 16.266], [3.062, 10.135, 12.851], [6.623, 4.926, 14.783], [1.742, 6.435, 15.199], [2.451, 2.466, 16.257], [0.049, 7.792, 17.42], [7.987, 1.609, 18.665], [8.868, 6.542, 17.367], [9.154, 8.803, 11.964], [8.053, 5.909, 15.728], [0.837, 5.944, 13.361], [2.195, 1.653, 13.139], [6.096, 3.382, 20.077], [6.256, 2.774, 17.298], [1.25, 9.597, 15.214], [9.81, 10.362, 15.027], [5.85, 3.185, 11.112], [7.634, 0.629, 15.112], [5.457, 8.525, 18.756], [9.702, 3.409, 16.591]]}, "structure_after_r2SCAN": {"cell_angstrom": [10.5, 10.5, 29.0], "elements": "O O O O O Si Si Si Si O Si Si O O O O O O O O Si Si O O Si Si O O O O Si O O Si Si O O Si O O Si Si Si Si O Si O O O O O O Si Si O O O Si O O O O O Si O O O O O Si O O Hf O Hf Hf Hf Hf O O O O O O O O O O O Hf O O O O O O O O O O O O O O Hf Hf Hf O O O O O Hf Hf Hf O O O O O Hf Hf Hf Hf Hf Hf O Hf O Hf Hf O O O O O Hf Hf O O Hf O O O Pm Zr O Zr Pm Zr O O O O Zr O O Zr O O O O Zr O O O O", "tags": "01101001111001001110010101100011110000111111101110000111000000000011100122111121112121122122212112121221121221212121121212212222112211112122211211111111111111111111111", "positions_angstrom": [[1.5, 6.109, 8.504], [0.772, 3.941, 13.437], [0.972, 10.091, 11.074], [9.453, 1.032, 5.177], [1.231, 8.065, 12.504], [4.208, 8.184, 6.182], [9.647, 2.476, 5.972], [8.616, 7.92, 13.103], [0.245, 8.637, 11.357], [4.44, 10.297, 11.088], [8.154, 4.543, 9.36], [3.072, 6.487, 8.37], [7.533, 4.379, 7.873], [9.472, 6.538, 13.02], [8.498, 3.562, 5.558], [2.8, 2.696, 7.496], [1.904, 1.46, 9.602], [4.748, 5.295, 11.608], [4.211, 7.673, 12.246], [9.347, 2.106, 7.535], [7.524, 4.675, 6.287], [0.815, 2.348, 13.014], [7.769, 8.031, 7.615], [7.072, 5.391, 10.234], [6.704, 9.218, 7.645], [0.019, 6.627, 8.822], [7.0, 7.832, 12.806], [3.265, 4.152, 5.411], [8.193, 6.123, 5.902], [9.105, 8.671, 5.375], [6.208, 4.728, 11.433], [6.995, 4.937, 12.82], [9.638, 0.655, 9.598], [7.151, 2.153, 10.944], [9.963, 10.041, 5.688], [0.976, 9.902, 5.169], [5.645, 8.907, 6.46], [2.952, 1.328, 8.36], [6.671, 0.909, 10.079], [7.484, 1.578, 12.447], [5.448, 7.868, 13.308], [3.636, 6.396, 11.376], [0.538, 1.029, 10.37], [6.907, 1.657, 13.954], [9.548, 5.385, 9.262], [2.338, 2.895, 5.939], [10.233, 1.522, 13.956], [3.601, 6.829, 9.845], [5.362, 6.659, 14.424], [3.351, 7.867, 7.535], [0.69, 3.065, 5.807], [9.98, 10.101, 7.31], [4.397, 5.188, 6.05], [5.326, 0.017, 9.796], [5.904, 9.18, 9.062], [5.531, 5.826, 17.078], [5.934, 4.643, 5.847], [2.359, 10.478, 5.784], [3.961, 5.355, 7.618], [3.424, 9.337, 5.362], [2.252, 0.192, 7.416], [2.692, 1.472, 5.189], [4.458, 0.77, 8.624], [8.807, 7.499, 6.508], [10.143, 7.243, 7.372], [4.354, 6.725, 5.435], [0.087, 7.734, 10.016], [0.231, 2.156, 11.478], [8.258, 3.089, 10.143], [9.003, 0.622, 8.092], [7.481, 0.161, 7.662], [2.269, 5.764, 11.896], [3.964, 5.31, 23.139], [5.114, 3.559, 23.564], [5.926, 1.77, 18.767], [5.904, 5.47, 18.968], [1.851, 8.286, 16.173], [1.075, 3.58, 16.996], [10.364, 3.568, 23.568], [5.324, 1.583, 14.291], [6.642, 10.623, 19.931], [9.558, 3.378, 20.094], [2.672, 3.566, 23.514], [1.369, 7.144, 19.979], [5.434, 5.31, 21.75], [3.94, 0.229, 19.684], [0.327, 5.221, 18.398], [5.433, 8.812, 21.747], [10.36, 10.568, 23.563], [7.458, 8.844, 19.351], [7.918, 10.566, 23.513], [7.96, 8.816, 21.556], [5.435, 1.813, 21.745], [7.48, 3.056, 14.645], [2.669, 10.563, 23.51], [1.106, 10.653, 19.94], [4.736, 4.228, 15.132], [2.713, 1.818, 21.555], [2.646, 5.074, 17.345], [2.711, 8.817, 21.551], [5.261, 0.665, 17.066], [5.111, 10.562, 23.56], [5.109, 7.06, 23.562], [2.264, 8.9, 18.185], [3.826, 8.768, 19.462], [1.299, 10.568, 22.037], [9.727, 1.505, 19.432], [7.962, 5.314, 21.558], [10.36, 7.065, 23.564], [7.942, 5.37, 18.345], [7.917, 7.069, 23.513], [9.631, 0.683, 16.7], [6.553, 3.562, 22.038], [2.607, 1.708, 19.434], [1.302, 3.569, 22.039], [0.857, 2.07, 18.292], [6.669, 7.027, 19.997], [7.964, 1.818, 21.557], [9.269, 7.401, 19.364], [7.921, 3.566, 23.515], [2.306, 5.469, 19.322], [3.962, 8.811, 23.136], [9.212, 8.815, 23.141], [9.313, 5.243, 19.768], [6.548, 7.062, 22.039], [9.215, 5.315, 23.142], [2.668, 7.067, 23.506], [3.967, 1.812, 23.139], [7.733, 8.396, 17.347], [8.288, 2.227, 16.433], [6.55, 10.564, 22.038], [0.183, 8.817, 21.751], [1.948, 3.613, 19.986], [4.01, 2.579, 18.342], [3.812, 7.952, 16.239], [4.055, 6.474, 19.379], [9.216, 1.817, 23.142], [0.331, 8.756, 19.135], [0.185, 1.821, 21.751], [2.713, 5.312, 21.553], [1.298, 7.066, 22.035], [9.224, 9.99, 19.339], [8.878, 8.626, 14.555], [0.183, 5.316, 21.749], [5.85, 9.238, 16.182], [3.909, 5.921, 15.915], [5.034, 9.254, 14.009], [4.481, 2.357, 16.009], [3.016, 10.05, 12.715], [6.691, 4.963, 14.723], [1.815, 6.527, 15.067], [2.48, 2.621, 16.016], [0.073, 8.068, 17.166], [8.035, 1.823, 18.435], [8.881, 6.835, 17.114], [9.259, 8.921, 11.971], [8.157, 5.995, 15.541], [0.882, 5.957, 13.269], [2.22, 1.573, 13.083], [6.147, 3.627, 19.832], [6.331, 2.929, 17.015], [1.368, 9.712, 14.997], [9.881, 10.39, 14.953], [5.912, 3.164, 11.157], [7.672, 0.63, 15.003], [5.481, 8.762, 18.496], [9.735, 3.558, 16.381]]}, "notes_on_the_results": {"known_limit": "Where our DFT code holds a lanthanide's 4f shell in the core, it uses pslibrary's PAW files with an added f projector. That projector was set by agreement with VASP, so a repeat in VASP isn't wholly independent. "}, "run_times": ["melt and quench of 2 cells with the learned potential PET-MAD, 64 runs (167 atoms): 2,367 to 5,759 s each on 4 vCPUs (AMD EPYC, Intel Xeon).", "r²SCAN relaxation in our DFT code, 127 runs (167 atoms): 127 to 958 s each on 16 vCPUs (AMD EPYC, Intel Xeon).", "HSE06 single point in our DFT code, 4 runs (167 atoms): 510 to 1,216 s each on 16 vCPUs (AMD EPYC, Intel Xeon)."]}